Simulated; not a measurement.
{"series": "ScBr2* → ScBr* + Br*, on the clean faces of conductors", "what_changes": "the face", "about": "These values are gathered from the members' own records, and the series may have further members that aren't given here. A pair of members is compared in the methods that have both. The methods disagree on it if two put it in opposite orders, each by more than any stated margin, and it's otherwise too close to tell if one is within that margin. Signs are counted likewise. A percentage is null where the mean size is within the margin. Agreement between methods doesn't show that they're right.", "quantities": [{"quantity": "the reaction's energy, in eV", "methods_and_checks": ["Plane-wave PAW DFT. rev-vdW-DF2 made the structures and vibrations, from starts that learned potentials proposed, and r²SCAN+rVV10, optB88-vdW and RPBE are single points on those structures. optB88-vdW is close kin to rev-vdW-DF2, so their agreement shows little, and RPBE has no dispersion, so it binds large fragments too weakly. A star marks what is adsorbed. Each fragment is alone in its cell on a clean face, where a film that grows is crowded and rough. Energies are electronic, with no zero-point energy unless they say so. Against 9 binding energies of H, O and small molecules on Ru, Rh and Ir, derived from measurements, the mean absolute error was 0.33 eV (29% of the mean size) in rev-vdW-DF2, 0.49 (43%) in r²SCAN+rVV10, 0.33 (29%) in optB88-vdW and 0.29 (25%) in RPBE. In rev-vdW-DF2, all of them were too strong. RPBE's error is mostly that of NH₃ and two alkanes, which it binds too weakly or not at all. In rev-vdW-DF2, 7 differences between them of over 0.2 eV (0.61 on average) were 25% off, and 100% had the right sign. So rev-vdW-DF2 missed our pass mark (0.2 eV and 25%, with differences under 50% off and 85% right in sign). Trends between faces are barely tested. No measured case had a halogen, a precursor or a large ligand, or was on Mo or a compound. In all 26 whole reactions that were checked against tabulated enthalpies (of metal halides, carbonyls and RuO₄), all four methods put the way from the gaseous precursor to the film too far uphill, by a mean 1.6 to 1.9 eV a molecule (47% to 57% of the mean size). Their spread doesn't show this error, and how it's shared among the steps is unknown."], "members": [{"member": "Al₃Sc(111)", "rev-vdW-DF2": 0.84, "r²SCAN+rVV10": 0.9, "optB88-vdW": 0.88, "RPBE": 0.88}, {"member": "ScSi(010)", "rev-vdW-DF2": 0.72, "r²SCAN+rVV10": 0.77, "optB88-vdW": 0.72, "RPBE": 0.68}], "agreement": {"margin": 0.05, "all methods but RPBE": {"on_each_member's_sign": {"agree": 2, "disagree": 0}, "on_each_pair's_order": {"agree": 1, "disagree": 0}}, "all methods": {"on_each_member's_sign": {"agree": 2, "disagree": 0}, "on_each_pair's_order": {"agree": 1, "disagree": 0}}, "r²SCAN+rVV10 against rev-vdW-DF2": {"on_each_member's_sign": {"agree": 2, "disagree": 0}, "on_each_pair's_order": {"agree": 1, "disagree": 0}, "mean_difference": 0.055, "mean_absolute_difference_as_percent_of_the_mean_size": 7.1, "mean_absolute_difference_in_changes_between_members_as_percent_of_their_mean_size": 8.3}, "optB88-vdW against rev-vdW-DF2": {"on_each_member's_sign": {"agree": 2, "disagree": 0}, "on_each_pair's_order": {"agree": 1, "disagree": 0}, "mean_difference": 0.02, "mean_absolute_difference_as_percent_of_the_mean_size": 2.6, "mean_absolute_difference_in_changes_between_members_as_percent_of_their_mean_size": 33.3}, "RPBE against rev-vdW-DF2": {"on_each_member's_sign": {"agree": 2, "disagree": 0}, "on_each_pair's_order": {"agree": 1, "disagree": 0}, "mean_difference": 0.0, "mean_absolute_difference_as_percent_of_the_mean_size": 5.1, "mean_absolute_difference_in_changes_between_members_as_percent_of_their_mean_size": 66.7}}}, {"quantity": "the barrier, as the rise from the reactants to the highest of them, the top and the products, in eV", "methods_and_checks": ["Plane-wave PAW DFT. rev-vdW-DF2 made the structures and vibrations, from starts that learned potentials proposed, and r²SCAN+rVV10, optB88-vdW and RPBE are single points on those structures. optB88-vdW is close kin to rev-vdW-DF2, so their agreement shows little, and RPBE has no dispersion, so it binds large fragments too weakly. A star marks what is adsorbed. Each fragment is alone in its cell on a clean face, where a film that grows is crowded and rough. Energies are electronic, with no zero-point energy unless they say so. Against 15 barriers of small molecules on Ru, Rh, Ir and NiAl, derived from measurements (three are those of functionals that match molecular beams, one of them RPBE), the mean absolute error was 0.41 eV (46% of the mean size) in rev-vdW-DF2, 0.50 (55%) in r²SCAN+rVV10, 0.35 (39%) in optB88-vdW and 0.16 (18%) in RPBE. On average rev-vdW-DF2 put the 7 from the gas 0.56 eV (77%) too low, the 5 splittings on the surface 0.29 eV (31%) too low and the 3 recombinations 0.28 eV (22%) too high. In rev-vdW-DF2, 29 differences between them of over 0.2 eV (0.87 on average) were 58% off, and 86% had the right sign. So rev-vdW-DF2 missed our pass mark (0.2 eV and 25%, with differences under 50% off and 85% right in sign). RPBE met it. Trends between faces are barely tested. No measured case had a halogen, a precursor or a large ligand, or was on Mo or a silicide. In all 26 whole reactions that were checked against tabulated enthalpies (of metal halides, carbonyls and RuO₄), all four methods put the way from the gaseous precursor to the film too far uphill, by a mean 1.6 to 1.9 eV a molecule (47% to 57% of the mean size). Their spread doesn't show this error, and how it's shared among the steps is unknown."], "members": [{"member": "Al₃Sc(111)", "rev-vdW-DF2": 0.92, "r²SCAN+rVV10": 1.03, "optB88-vdW": 0.93, "RPBE": 0.94}, {"member": "ScSi(010)", "rev-vdW-DF2": 1.13, "r²SCAN+rVV10": 1.23, "optB88-vdW": 1.13, "RPBE": 1.15}], "agreement": {"margin": 0.05, "all methods but RPBE": {"on_each_member's_sign": {"agree": 2, "disagree": 0}, "on_each_pair's_order": {"agree": 1, "disagree": 0}}, "all methods": {"on_each_member's_sign": {"agree": 2, "disagree": 0}, "on_each_pair's_order": {"agree": 1, "disagree": 0}}, "r²SCAN+rVV10 against rev-vdW-DF2": {"on_each_member's_sign": {"agree": 2, "disagree": 0}, "on_each_pair's_order": {"agree": 1, "disagree": 0}, "mean_difference": 0.105, "mean_absolute_difference_as_percent_of_the_mean_size": 10.2, "mean_absolute_difference_in_changes_between_members_as_percent_of_their_mean_size": 4.8}, "optB88-vdW against rev-vdW-DF2": {"on_each_member's_sign": {"agree": 2, "disagree": 0}, "on_each_pair's_order": {"agree": 1, "disagree": 0}, "mean_difference": 0.005, "mean_absolute_difference_as_percent_of_the_mean_size": 0.5, "mean_absolute_difference_in_changes_between_members_as_percent_of_their_mean_size": 4.8}, "RPBE against rev-vdW-DF2": {"on_each_member's_sign": {"agree": 2, "disagree": 0}, "on_each_pair's_order": {"agree": 1, "disagree": 0}, "mean_difference": 0.02, "mean_absolute_difference_as_percent_of_the_mean_size": 2.0, "mean_absolute_difference_in_changes_between_members_as_percent_of_their_mean_size": 0.0}}}]}